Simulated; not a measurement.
{"formula": "La3Pt4Ga2", "space_group": "C2/m", "property": "orbital make-up of the electronic states", "method": {"name": "r²SCAN, with Löwdin's projections of the states", "program": "our DFT code", "known_error": "In our tests on 61 crystals, our DFT code and VASP agreed within 0.05 eV on a centre and 1 point on a share nine times in ten, but another choice of orbitals often changes a share by 10 to 60% of itself, and typically moves a centre by 0.1 eV, or by 0.3 for an early metal's d and 0.7 for a metal's p."}, "notes": ["Our DFT code projects the states on free atoms' orbitals, made orthogonal by Löwdin's method, and our own script averages over energy, so counts and shares are approximate.", "A shell's centre is the mean energy of the middle 80% of its filled states, over all its element's atoms, and its marks are the means around their 10% and 90% points. Its count includes its share of the bonds, so a formally empty shell has one too.", "Energies are from the Fermi level, and states are counted down to −12 eV, or −17 for La 5d, Ga 4s and Ga 4p. A shell may have gaps between its marks, so its centre is a mean and needn't be a level. Weight in a distant band can pull a mark far out, and the centre too.", "Densities of states are of both spins, and are converged to about 5%, except beside narrow peaks and in dips. Those at the Fermi level are averaged over about 0.1 eV, so beside a steep edge they take in its tail.", "The rest of the states lies in shells that aren't named, such as most elements' outer s, or in no orbital, as between the atoms. Most metals' empty p shells aren't projected on, so their neighbours' counts and shares take in part of that weight.", "The d shell of La is wide enough to take in part of the neighbours' states, so its weight in the filled states and at the Fermi level can be too high.", "The f shell of La is empty in the free atom, so its count is mixed in from other states, and its weight in the filled states and at the Fermi level depends much on the projection.", "These states are calculated without spin–orbit coupling, which would split Pt 5d."], "values": {"filled_shells": {"La 5d": {"electrons_per_atom": 2.0, "centre_eV": -2.7, "lower_mark_eV": -5.9, "upper_mark_eV": -0.3}, "La 4f": {"electrons_per_atom": 0.2, "centre_eV": -2.29, "lower_mark_eV": -4.6, "upper_mark_eV": -0.3}, "Pt 5d": {"electrons_per_atom": 8.9, "centre_eV": -3.56, "lower_mark_eV": -5.1, "upper_mark_eV": -2.1}, "Ga 4s": {"electrons_per_atom": 1.2, "centre_eV": -6.93, "lower_mark_eV": -8.6, "upper_mark_eV": -1.8}, "Ga 4p": {"electrons_per_atom": 2.2, "centre_eV": -3.08, "lower_mark_eV": -5.8, "upper_mark_eV": -0.4}}, "states_at_the_fermi_level_per_eV_per_atom": 0.58, "mean_states_per_eV_per_atom_in_ranges_from_the_fermi_level": {"−1.5 to 0 eV": 0.49, "−0.3 to 0 eV": 0.55, "0 to 0.3 eV": 0.58, "0 to 1.5 eV": 0.73}, "shares_at_the_fermi_level_percent": {"La 5d": 45, "Ga 4p": 19, "Pt 5d": 15, "La 4f": 5, "Ga 4s": 2, "the rest": 14}, "states_at_the_fermi_level_per_eV_per_atom_of_its_element": {"La 5d": 0.78, "La 4f": 0.084, "Pt 5d": 0.2, "Ga 4s": 0.06, "Ga 4p": 0.49}}, "structure": {"cell": {"a": 10.575, "b": 4.37, "c": 8.799, "beta": 99.23}, "sites": [["La", "2a", 0, 0, 0], ["La", "4i", 0.3833, 0, 0.6182], ["Pt", "4i", 0.0899, 0, 0.6382], ["Pt", "4i", 0.283, 0, 0.9117], ["Ga", "4i", 0.3139, 0, 0.2126]], "relaxed_in": "r²SCAN", "starting_structure": "a calculated one from the Alexandria database"}, "ground_state": {"method": "r²SCAN", "program": "our DFT code", "energy_above_hull_meV_per_atom": 64, "magnetic_order": "none"}, "notes_on_the_results": {"notes": ["Within 1.5 eV of the Fermi level the density of states, per eV and atom and averaged over about 0.1 eV, is highest (0.94) at +1.30 eV. Within 1.5 eV of the Fermi level it is lowest (0.32) at the lower end of that range.", "The remaining notes are on the crystal's structure and ground state.", "Another structure of this formula, one from Alexandria in space group C2/m too but with its atoms arranged differently, lies 47 meV per atom below the crystal."]}, "run_times": {"this_property": ["Our DFT code, r²SCAN single point with density of states (9 atoms, 324 k-points, 2,048-point k-mesh for the density of states): 72 s on 16 vCPUs (Intel Xeon)."]}}